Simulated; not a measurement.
{"formula": "La2TaO4Cl3", "space_group": "Pmmn", "property": "relaxed structure and formation energy", "method": {"name": "r²SCAN", "program": "dft", "known_error": "On oxides and halides in our tests, it missed measured formation enthalpies by 0.07 eV per atom and volumes by 1% on average. Its competing phases and elements may have used any of our builds. Put on one zero, their energies agreed within 0.13 meV per atom in nine of ten, but about one magnetic run in fifty ended in another state."}, "notes": ["A learned potential took the relaxation's first steps, and DFT finished it. No distortion of lower symmetry was looked for, except any that an order of spins or orbitals brings, so the crystal may be unstable against one.", "The values with spin–orbit coupling rest on a further run, with no atom moved. All the others leave it out.", "The hull is built from a list of measured and predicted phases of these elements, in the same method. Most of those were relaxed by a learned potential and then loosely by DFT, which in a few left the potential's cell as it was.", "In our tests the cohesive energies of 22 transition metals missed by 0.4 eV per atom on average, and a compound carries its elements' errors in proportion.", "A label such as La1 counts that element's sites, in the structure's order.", "The formation energy is relative to double hcp La, bcc Ta, O₂ molecules and Cl₂ molecules.", "Our list of phases has no other structure of this formula, so none was compared.", "In a wide-gap oxide of Ti, V, Nb, Ta, Mo or W, the gap in r²SCAN is typically 0 to 15% below the measured edge of absorption, by our tests."], "values": {"formation_energy_eV_per_atom": -3.236, "energy_above_hull_meV_per_atom": 7, "cohesive_energy_eV_per_atom": 6.34, "band_gap_eV": 4.35, "gap_is_direct": true, "least_direct_gap_eV": 4.35, "density_g_per_cm3": 5.59, "volume_Å3_per_atom": 18.68, "magnetic_order": "none", "formation_energy_with_spin_orbit_eV_per_atom": -3.235, "band_gap_with_spin_orbit_eV": 4.28, "least_direct_gap_with_spin_orbit_eV": 4.28, "dimensions_of_bonding": 3, "is_polar": false, "nearest_neighbours_Å": {"Ta–O": 1.85, "La–O": 2.29, "La–Cl": 2.99, "O–Cl": 3.06}, "neighbours": {"La1": "4 O at 2.43 Å and 5 Cl (1 at 3.04, 2 at 3.10 and 2 at 3.24 Å) [2 more O at 3.34 Å]", "La2": "3 O (2 at 2.31 and 1 at 2.98 Å, the nearest two 118° apart) and 7 Cl (4 at 2.99, 2 at 3.37 and 1 at 3.54 Å)", "La3": "4 O (2 at 2.42 and 2 at 2.47 Å) and 4 Cl (2 at 3.09, 1 at 3.14 and 1 at 3.18 Å) [2 more O at 3.33 to 3.42 Å]", "La4": "3 O (2 at 2.29 and 1 at 2.93 Å, the nearest two 120° apart) and 7 Cl at 2.99 to 3.20 Å", "Ta1 and Ta2": "5 O at 1.85 to 1.99 Å [TaO₅ trigonal bipyramid]", "O1 and O4": "2 Ta at 1.99 Å (171 to 173° apart) and 1 La at 2.93 to 2.98 Å", "O2, O3, O5, O6 and O7": "1 Ta at 1.85 to 1.94 Å and 2 La at 2.29 to 2.47 Å", "Cl1": "3 La (1 at 3.04 and 2 at 3.14 Å)", "Cl2": "5 La (4 at 3.20 and 1 at 3.54 Å)", "Cl3": "4 La (2 at 2.99 and 2 at 3.10 Å)", "Cl4": "1 O at 3.06 Å and 4 La (2 at 3.09, 1 at 3.18 and 1 at 3.37 Å)", "Cl5": "4 La (2 at 3.06, 1 at 3.15 and 1 at 3.24 Å)", "Cl6": "3 La (2 at 2.99 and 1 at 3.16 Å)"}, "shortest_distances_of_other_pairs_Å": {"La–Ta": 3.66, "La–La": 3.96, "Ta–Ta": 3.96}, "lowest_mixture_of_other_formulas": [{"formula": "La3TaO4Cl6", "space_group": "P6_3/m", "share_of_atoms": 0.467, "formation_energy_eV_per_atom": -3.12, "structure_is_from": "the Materials Project"}, {"formula": "La2Ta2O7Cl2", "space_group": "C2/m", "share_of_atoms": 0.433, "formation_energy_eV_per_atom": -3.315, "structure_is_by_analogy": true}, {"formula": "LaOCl", "space_group": "P4/nmm", "share_of_atoms": 0.1, "formation_energy_eV_per_atom": -3.51, "structure_is_from": "the Materials Project"}], "energy_above_that_mixture_meV_per_atom": 7}, "structure": {"origin_choice": 2, "cell": {"a": 3.964, "b": 15.638, "c": 18.081}, "sites": [["La", "2a", 0.25, 0.25, 0.1324], ["La", "2a", 0.25, 0.25, 0.6556], ["La", "4e", 0.25, 0.0754, 0.386], ["La", "4e", 0.25, 0.5993, 0.1011], ["Ta", "2b", 0.25, 0.75, 0.5158], ["Ta", "4e", 0.25, 0.5581, 0.7968], ["O", "2a", 0.25, 0.25, 0.4911], ["O", "2b", 0.25, 0.75, 0.4097], ["O", "4e", 0.25, 0.0445, 0.8572], ["O", "4e", 0.25, 0.0507, 0.1981], ["O", "4e", 0.25, 0.5586, 0.6942], ["O", "4e", 0.25, 0.6477, 0.5687], ["O", "4e", 0.25, 0.6653, 0.8405], ["Cl", "2a", 0.25, 0.25, 0.3004], ["Cl", "2a", 0.25, 0.25, 0.8517], ["Cl", "2b", 0.25, 0.75, 0.9996], ["Cl", "4e", 0.25, 0.0636, 0.5618], ["Cl", "4e", 0.25, 0.0826, 0.0267], ["Cl", "4e", 0.25, 0.6324, 0.2734]], "relaxed_in": "r²SCAN", "before_relaxation": {"source": "a calculated one from the Materials Project", "space_group": "Pmmn", "origin_choice": 2, "cell": {"a": 3.973, "b": 15.761, "c": 18.271}, "sites": [["La", "2a", 0.25, 0.25, 0.1339], ["La", "2a", 0.25, 0.25, 0.655], ["La", "4e", 0.25, 0.0753, 0.3855], ["La", "4e", 0.25, 0.5999, 0.0992], ["Ta", "2b", 0.25, 0.75, 0.5168], ["Ta", "4e", 0.25, 0.5569, 0.797], ["O", "2a", 0.25, 0.25, 0.4897], ["O", "2b", 0.25, 0.75, 0.4107], ["O", "4e", 0.25, 0.045, 0.8589], ["O", "4e", 0.25, 0.0491, 0.1983], ["O", "4e", 0.25, 0.5575, 0.6943], ["O", "4e", 0.25, 0.6474, 0.5699], ["O", "4e", 0.25, 0.6651, 0.8397], ["Cl", "2a", 0.25, 0.25, 0.2994], ["Cl", "2a", 0.25, 0.25, 0.8558], ["Cl", "2b", 0.25, 0.75, 0.9974], ["Cl", "4e", 0.25, 0.0624, 0.5621], ["Cl", "4e", 0.25, 0.0826, 0.0266], ["Cl", "4e", 0.25, 0.6362, 0.2726]]}}, "notes_on_the_results": {"notes": ["Through its 3 to 4 O and 4 to 7 Cl, each La shares faces with 2 to 3 La, edges with 2 to 6 La and 0 to 2 Ta, and corners with 3 to 6 La and 0 to 4 Ta. Through its 5 O, each Ta shares edges with 2 La, and corners with 4 La and 2 Ta (Ta–O–Ta 171 to 173°).", "The relaxed crystal is itself among the listed phases, one from the Materials Project, and the Materials Project or the COD lists a sample in its space group.", "No moments survive from a start with parallel spins.", "The band gap is direct, at Γ."]}, "run_times": {"relaxation_and_ground_state": ["The learned potential PET-MAD, first guess at the structure, which DFT may not use (60 atoms): 25 s on 4 vCPUs (Intel Xeon).", "r²SCAN single point, 2 runs (60 atoms): 14 s (8 k-points, spin-polarised) and 14 s (32 k-points) on 16 vCPUs (AMD EPYC).", "r²SCAN single point (60 atoms, 6 k-points): 17 s on 4 vCPUs (Intel Xeon).", "r²SCAN relaxation (60 atoms, 8 k-points, 8 steps): 32 s on 16 vCPUs (Intel Xeon).", "r²SCAN single point with band energies, 2 runs (60 atoms, 8 k-points): 10 s (bands at 4 k-points) and 31 s (bands at 29 k-points) on 16 vCPUs.", "r²SCAN+SOC single point with band energies (60 atoms, 6 k-points, bands at 11 k-points): 56 s on 16 vCPUs (AMD EPYC).", "Together these used 45 vCPU-minutes."]}}